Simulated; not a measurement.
{"formula": "SrSnO3", "space_group": "Pnma", "property": "spin–orbit splittings at the band edges", "method": {"name": "r²SCAN with spin–orbit coupling", "program": "dft", "known_error": "In our tests on 11 semiconductors with no atom heavier than tellurium, r²SCAN's split-off energies were typically 5% under the measured ones (in Carrier and Wei, arXiv:cond-mat/0403409), while its gaps are usually too narrow, and its spin splittings have had only one test against measurement (Sakano et al., arXiv:1205.3005)."}, "notes": ["The bands, and so the gap, were made self-consistent with spin–orbit coupling, with no atom moved.", "The crystal has an inversion, which with time reversal keeps every level twofold, so no band's spins are split.", "Coordinates of k are in the reciprocal axes of the conventional cell.", "The remaining notes are on the crystal's structure and ground state.", "The gap in r²SCAN is typically 20 to 30% too narrow, by our tests."], "structure": {"cell": {"a": 5.73, "b": 8.09, "c": 5.72}, "sites": [["Sr", "4c", 0.0272, 0.25, 0.4945], ["Sn", "4a", 0, 0, 0], ["O", "4c", 0.4863, 0.25, 0.5671], ["O", "8d", 0.217, 0.5353, 0.7166]], "relaxed_in": "r²SCAN", "starting_structure": "a measured one from the Crystallography Open Database"}, "values": {"r²SCAN_gap_without_the_coupling_eV": 2.63, "r²SCAN_gap_with_the_coupling_eV": 2.63, "valence_top_at": "zone-boundary point k = (0.5, 0, 0.5)", "conduction_bottom_at": "Γ", "valence_spin_splitting_meV": 0, "valence_spin_splitting_coefficient_α_eV_Å": 0, "conduction_spin_splitting_meV": 0, "conduction_spin_splitting_coefficient_α_eV_Å": 0}, "measured": ["Measured: band gap 4.27 eV (orthorhombic perovskite, indirect).", "Measured: band gap 3.9 eV (powder, 295 K, UV-Vis-NIR reflectance).", "Measured: optical gap 3.88 eV (orthorhombic, powder, UV-Vis reflectance)."], "ground_state": {"method": "r²SCAN", "program": "dft", "energy_above_hull_meV_per_atom": 0, "magnetic_order": "none"}, "notes_on_the_results": {"notes": ["Without the coupling, neither edge is a threefold level that lies clear of the other bands, so no split-off energy is given."]}, "run_times": {"this_property": ["r²SCAN+SOC single point with band energies (20 atoms, 36 k-points, with a search for the band edges): 3.6 min on 16 vCPUs (AMD EPYC)."]}}